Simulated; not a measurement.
{"formula": "Mg14ZnCrO16", "space_group": "Pmmm", "property": "Bader charges", "method": {"name": "r²SCAN+U (U = 1 eV on Cr), with Bader's analysis of the density", "program": "our DFT code", "known_error": "In our tests on over 100 crystals, our DFT code's and VASP's mean charges of an element differed by 0.01 e in the median, and by about 0.3 e at most, in perchlorates, where our DFT code's match a calculation with all the electrons."}, "notes": ["Sites are numbered by element in the order of the structure's list, and are given only where an element's atoms differ by 0.05 e or more.", "A Bader charge is not an oxidation state: in a salt it's usually smaller, and in an alloy it also counts how the atoms share the space.", "Our own script averages the atoms' charges, and gives any maximum of the density on a bond between two like atoms of a non-metal or metalloid to those atoms.", "The remaining notes are on the crystal's structure and ground state.", "In our tests on oxides, the gap in r²SCAN with a U missed measured ones by 0.5 eV on average, and was about as often too wide as too narrow.", "r²SCAN+U can choose the wrong magnetic order, or give one to a crystal that really has none."], "caution": "The crystal's structure or ground state is in some doubt; see the notes after the results.", "values": {"mean_charges_e": {"Mg": 1.74, "Zn": 1.29, "Cr": 1.42, "O": -1.7}, "charges_of_unlike_sites_e": {"O1": -1.74, "O2": -1.74, "O3": -1.61, "O4": -1.63, "O5": -1.68, "O6": -1.68, "O7": -1.74, "O8": -1.63, "O9": -1.74}, "mean_basin_volumes_Å3": {"Mg": 4.5, "Zn": 8.3, "Cr": 9.2, "O": 13.8}}, "structure": {"cell": {"a": 4.216, "b": 8.398, "c": 8.52}, "sites": [["Mg", "1a", 0, 0, 0], ["Mg", "1c", 0, 0, 0.5], ["Mg", "2o", 0.5, 0.2499, 0], ["Mg", "2p", 0.5, 0.25, 0.5], ["Mg", "2s", 0.5, 0, 0.2497], ["Mg", "2t", 0.5, 0.5, 0.2459], ["Mg", "4u", 0, 0.2507, 0.2472], ["Zn", "1e", 0, 0.5, 0], ["Cr", "1g", 0, 0.5, 0.5], ["O", "1b", 0.5, 0, 0], ["O", "1d", 0.5, 0, 0.5], ["O", "1f", 0.5, 0.5, 0], ["O", "1h", 0.5, 0.5, 0.5], ["O", "2m", 0, 0.2424, 0], ["O", "2n", 0, 0.2516, 0.5], ["O", "2q", 0, 0, 0.2523], ["O", "2r", 0, 0.5, 0.2383], ["O", "4v", 0.5, 0.2505, 0.2505]], "relaxed_in": "r²SCAN+U (U = 1 eV on Cr)", "starting_structure": "a calculated one from the Materials Project"}, "ground_state": {"method": "r²SCAN+U", "program": "our DFT code", "energy_above_hull_meV_per_atom": 55, "magnetic_order": "ferromagnetic", "kind_of_order_is_decided_in_this_method": false}, "notes_on_the_results": {"notes": ["The remaining notes are on the crystal's structure and ground state.", "The magnetic order is undecided, since the lowest states are too close to rank with confidence.", "The gap depends on the order: in r²SCAN+U and on the same k-points, another state, with opposed spins and no net moment, has a gap that is 0.15 eV wider."]}, "run_times": {"this_property": ["Our DFT code, r²SCAN+U single point with Bader charges (32 atoms, 192 k-points, spin-polarised): 52 s on 16 vCPUs (AMD EPYC)."]}}